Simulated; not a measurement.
{"formula": "YCuAl", "space_group": "P-62m", "property": "surface energy and work function", "of": {"face": "(1 0 -1 0)", "termination": "Y, with Cu at 0.50 Å beneath it as cut"}, "method": {"name": "r²SCAN on a slab", "program": "dft", "known_error": "In our r²SCAN tests, work functions were 0.2 eV too low on average and up to 0.7 (37 faces of 16 crystals), and five elements' mean surface energies within 21% of measurement; compounds' are untested."}, "notes": ["The surface stress is rough: in our test on one face of a metal, it went from 0.8 to 1.9 N/m with the mesh and the thickness.", "The cut breaks 14.2 Y–Al (3.18 Å), 14.2 Y–Cu (2.91 Å), 14.2 Y–Y (3.67 Å) and 7.1 Cu–Al (2.77 Å) bonds per nm², for the two new faces together.", "The slab is bare and stoichiometric. A learned potential (PET-OMat) chose its cut and starting positions, from which r²SCAN relaxed it. A reconstruction may have been missed, and no other thickness was tried."], "caution": "The crystal's structure or ground state is in some doubt; see the notes after the results.", "values": {"surface_energy_J_per_m2": 1.53, "work_function_eV": 3.09, "tensile_surface_stress_averaged_over_directions_N_per_m": 1.0, "outer_atoms_move_out_from_slab_middle_A": {"Y": -0.13}}, "structure": {"cell": {"a": 7.034, "c": 3.995}, "sites": [["Y", "3f", 0.4147, 0, 0], ["Cu", "1a", 0, 0, 0], ["Cu", "2d", "1/3", "2/3", 0.5], ["Al", "3g", 0.7668, 0, 0.5]], "relaxed_in": "r²SCAN", "starting_structure": "a calculated one from the Materials Project", "slab": {"atoms": 27, "thickness_A": 18.3, "surface_cell": {"a": 3.99, "b": 7.03, "gamma": 90.0}}}, "ground_state": {"method": "r²SCAN", "program": "dft", "energy_above_hull_meV_per_atom": 0, "magnetic_order": "none"}, "notes_on_the_results": {"notes": ["The remaining notes are on the crystal's structure and ground state.", "Learned potentials relaxed some other structures of this formula and put them higher, and DFT didn't calculate them, so one may still be lower."]}, "run_times": {"this_property": ["The learned potential PET-OMat, first guess at the structure, which DFT may not use (9 atoms): 9 s on 4 vCPUs (Intel Xeon).", "The learned potential PET-OMat, screening and relaxations of candidate slabs, 3 runs (at most 112 atoms): from 38 s (1 face) to 5.0 min (11 faces) on 16 vCPUs (AMD EPYC), summing to 6.7 min.", "r²SCAN relaxation in a fixed cell, 3 runs (cell with vacuum): from 27 s (27 atoms, 36 k-points, 4 steps) to 2.3 min (27 atoms, 60 k-points, 5 steps) on 16 vCPUs (AMD EPYC), summing to 3.6 min.", "r²SCAN single point, 3 runs (cell with vacuum): from 24 s (27 atoms, 64 k-points) to 69 s (27 atoms, 112 k-points) on 16 vCPUs (AMD EPYC), summing to 2.4 min.", "r²SCAN single point, 3 runs (9 atoms): from 32 s (1,088 k-points) to 1.7 min (1,232 k-points) on 4 vCPUs (AMD EPYC), summing to 3.8 min.", "Together these used 3.6 vCPU-hours.", "These runs were for 3 cuts of its faces together."]}}